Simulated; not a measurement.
{"formula": "Rh2Si", "space_group": "Pnma", "property": "electric field gradients and quadrupole couplings", "method": {"name": "r²SCAN", "program": "dft", "known_error": "In our tests on 74 crystals, 83 quadrupole couplings of various elements lay typically 10% from the measured ones, and within 25% four times in five, though small ones can be far off."}, "notes": ["The gradients are for atoms at rest. Vzz is the tensor's principal value of largest size. A site's number counts its element's sites in the structure's order."], "caution": "Some of these results are doubtful; see the notes after them.", "values": {"sites": {"Rh1": {"Vzz_1e21_V_per_m2": -1.26, "asymmetry": 0.08, "Vzz_axis": "at 17° to its shortest bond (to Si)"}, "Rh2": {"Vzz_1e21_V_per_m2": -2.01, "asymmetry": 0.75, "Vzz_axis": "along b"}, "Si": {"Vzz_1e21_V_per_m2": 2.01, "asymmetry": 0.41}}}, "structure": {"cell": {"a": 5.455, "b": 3.922, "c": 7.364}, "sites": [["Rh", "4c", 0.0269, 0.25, 0.1962], ["Rh", "4c", 0.1588, 0.25, 0.5697], ["Si", "4c", 0.2233, 0.25, 0.8935]], "relaxed_in": "r²SCAN", "starting_structure": "a calculated one from the Materials Project"}, "ground_state": {"method": "r²SCAN", "program": "dft", "energy_above_hull_meV_per_atom": 0, "magnetic_order": "none"}, "notes_on_the_results": {"notes": ["By Löwdin's projections, Rh1's d orbitals hold 8.36 electrons, and dxy + dx²−y² − (dxz + dyz)/2 − dz² is +0.02, with z along the axis of Vzz; Rh2's d orbitals hold 8.37 electrons, and dxy + dx²−y² − (dxz + dyz)/2 − dz² is 0.00, with z along the axis of Vzz. These counts move charge from anions to cations, so they compare only between sites with like neighbours, and to about 0.03 electron. A positive imbalance makes Vzz more positive, but uneven p orbitals, which aren't counted, often outweigh it.", "At Si, a coarser mesh of k-points may change the gradient by up to a quarter, or by 0.04 × 10²¹ V/m² where it is small."]}, "run_times": {"this_property": ["r²SCAN single point with electric field gradients (12 atoms, 1,152 k-points): 10 s on 16 vCPUs (AMD EPYC).", "r²SCAN single point with electric field gradients (12 atoms, 540 k-points): 20 s on 4 vCPUs (AMD EPYC).", "r²SCAN single point (12 atoms, 540 k-points): 48 s on 4 vCPUs (Intel Xeon).", "Together these used 7.2 vCPU-minutes."]}}